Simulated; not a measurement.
{"formula": "CrTiO3", "space_group": "P1", "property": "effective masses", "method": {"name": "r²SCAN+U without spin–orbit coupling or phonons, as the bare bands' conductivity masses, averaged over each edge's carriers at 300 K", "program": "The DFT code and BoltzTraP2 26.3.1"}, "notes": ["A carrier's mass is the harmonic mean over directions.", "The distance to the next band is the least at one k-point, among the states within 0.1 eV of the edge.", "The moments are held in their order, which a real crystal may have lost at 300 K. Another order, even of nearly the same energy, can halve or double a heavy mass.", "Values are capped at 50 mₑ. A heavier mass is only rough, and the interpolation's noise can make it far too light.", "These masses can depend strongly on the U, and with the same U two codes differed by a quarter in one of our tests. Real carriers in such a crystal may hop as small polarons, which are left out.", "The remaining notes are on the crystal's structure and ground state.", "The crystal's structure is within 0.1 Å of space group P-1.", "In our tests on oxides, the gap in r²SCAN with a U missed measured ones by 0.5 eV on average, and was about as often too wide as too narrow.", "r²SCAN+U can choose the wrong magnetic order, or give one to a crystal that really has none.", "With a U, an order of the d orbitals can distort a crystal far more than it really does."], "caution": "Some of these results are doubtful; see the notes after them.", "values": {"electron_mass_mₑ": 4.5, "electron_masses_by_direction_mₑ": {"at 10° from [1−11]": 2.4, "at 11° from [1−1−1]": 5.1, "at 12° from [11−1]": 18}, "electron_density_of_states_mass_mₑ": 11, "effective_density_of_conduction_states_at_300_K_per_cm3": 9e+20, "distance_to_the_next_conduction_band_of_its_spin_eV": 0.06, "hole_mass_mₑ": 9.7, "hole_masses_by_direction_mₑ": {"at 2° from a": 5.0, "at 18° from the normal to the ab plane": 10, "at 2° from the normal to the ac plane": "over 50"}, "hole_density_of_states_mass_mₑ": 15, "effective_density_of_valence_states_at_300_K_per_cm3": 1.4e+21, "distance_to_the_next_valence_band_of_its_spin_eV": 0.02}, "structure": {"cell": {"a": 5.044, "b": 5.051, "c": 5.416, "alpha": 63.62, "beta": 63.24, "gamma": 60.21}, "sites": [["Cr", "1a", 0, 0, 0], ["Cr", "1a", 0.3109, 0.3073, 0.0706], ["Ti", "1a", 0.5062, 0.5144, 0.4756], ["Ti", "1a", 0.8122, 0.7907, 0.5949], ["O", "1a", 0.0923, 0.4006, 0.791], ["O", "1a", 0.2106, 0.92, 0.2779], ["O", "1a", 0.3939, 0.7096, 0.7894], ["O", "1a", 0.5988, 0.2077, 0.288], ["O", "1a", 0.7102, 0.1048, 0.7897], ["O", "1a", 0.9134, 0.6061, 0.2704]], "relaxed_in": "r²SCAN+U (U = 1 eV on Cr and 1.4 eV on Ti)", "starting_structure": "a calculated one from the Open Quantum Materials Database"}, "ground_state": {"method": "r²SCAN+U", "program": "dft", "energy_above_hull_meV_per_atom": 23, "magnetic_order": "antiferromagnetic"}, "notes_on_the_results": {"notes": ["Holes: 5.05 mₑ at 2° from a, 10.1 at 18° from the normal to the ab plane and 83 at 2° from the normal to the ac plane, with a harmonic mean of 9.71. Their density-of-states mass, with all bands and valleys, is 14.6 mₑ. At the edge's own wavevector, the next band of its spin lies 0.07 eV lower. Among the states within 0.1 eV of the edge, that vertical distance falls to about 0.02 eV.", "The gap of these bands, 1.23 eV, is well under HSE06's, 2.09, but HSE06 can overstate the gaps of such compounds, so either may be the nearer.", "The magnetic cell is twice as large as the crystal's primitive cell. That folds the bands, so the next band can be the same one, brought from another wavevector.", "The remaining notes are on the crystal's structure and ground state.", "The crystal's relaxation began in space group R-3 with 10 atoms in the primitive cell, and didn't keep that symmetry.", "The lowest calculated mixture of competing phases rests on the fitted energy of Cr, with which that metal's compounds are usually off by 0.1 eV for each of its atoms, and seldom by over 0.3. Alloys and other metal-rich compounds of Cr are left out in r²SCAN+U, and one of them might lower the mixture."], "on_the_method": {"known_error": "We have no test on magnets or on bands as narrow as its electrons' and holes', whose masses depend strongly on the functional and the U, and whose real carriers often hop as small polarons."}}, "run_times": {"this_property": ["r²SCAN+U single point with band energies, 6 runs (20 atoms, 210 k-points, spin-polarised): from 45 s (bands at 1 k-point) to 2.0 min (bands at 320 k-points) on 16 vCPUs (AMD EPYC), summing to 9.0 min.", "BoltzTraP2, band interpolation and Boltzmann transport (20 atoms, 12 bands, 668 irreducible k-points): 21 s on 4 vCPUs (AMD EPYC).", "Together these used 2.4 vCPU-hours."]}}